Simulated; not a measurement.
{"formula": "Np3Rh4P4", "space_group": "Immm", "property": "magnetic ground state among collinear orders", "method": {"name": "r²SCAN", "program": "dft", "known_error": "On compounds of Ce, Yb and the actinides in our tests, it told rightly whether a magnet has a net moment or is an antiferromagnet in 29 of 41, and gave moments to 30 of 43 that have no magnetic order."}, "notes": ["The moments are spins alone, and a site's is that within a sphere whose radius is about 0.4 of its atom's shortest bond.", "A label such as Np1 counts that element's sites, in the structure's order.", "The values with spin–orbit coupling rest on a further run, with no atom moved and the spins started along c. All the others leave it out. A small change in an actinide's spin doesn't show that the coupling matters little.", "The polarisation is averaged over about 0.1 eV.", "A partly filled 5f shell has several states in r²SCAN, and a calculation can end in one that is up to 0.1 eV per atom above the lowest, with another gap and another ranking of the magnetic orders. In our tests, r²SCAN's volumes for metals with moments on uranium, plutonium or americium ran from 6% too small to 15% too large.", "The moments on neptunium are the spins alone, without the orbital moment, which opposes the spin and is usually as large or larger. The real moments on neptunium, and their order, may be quite different, and in many such metals they vanish.", "DFT can miss strong correlation in the 5f bands of neptunium, so the real states at the Fermi level may be quite different.", "r²SCAN can give a metal moments that are too large, or that the real one lacks, and can choose the wrong order."], "caution": "Some of these results are doubtful; see the notes after them.", "values": {"magnetic_order": "ferrimagnetic", "kind_of_order_is_decided_in_this_method": true, "net_moment_μB_per_formula_unit": 3.87, "magnetisation_T": 0.24, "site_moments_μB": {"Np1": -3.28, "Np2": 3.48, "Rh": [0.0, -0.06]}, "spin_polarisation_at_fermi_level_percent": 8, "with_spin_orbit": {"sizes_of_spin_moments_μB": {"Np": {"from": 3.08, "to": 3.26}}, "net_spin_moment_μB_per_formula_unit": 3.58}, "without_it_on_the_same_k_points": {"sizes_of_spin_moments_μB": {"Np": {"from": 3.28, "to": 3.49}}, "net_spin_moment_μB_per_formula_unit": 3.9}, "list_of_orders_from_another_structure_or_filling": [{"order": "spins opposed in all of the Np2–Np2 pairs at 3.15 Å, half of the Np1–Np2 pairs at 3.82 Å, all of the Np1–Np1 pairs at 4.00 Å and half of the Np2–Np2 pairs at 5.32 Å", "energy_meV_per_magnetic_atom": -39}, {"order": "spins opposed in all of the Np2–Np2 pairs at 3.15 Å, half of the Np1–Np2 pairs at 3.82 Å, none of the Np1–Np1 pairs at 4.00 Å and half of the Np2–Np2 pairs at 5.32 Å", "energy_meV_per_magnetic_atom": -34}, {"order": "spins opposed in none of the Np2–Np2 pairs at 3.15 Å, half of the Np1–Np2 pairs at 3.82 Å, all of the Np1–Np1 pairs at 4.00 Å and half of the Np2–Np2 pairs at 5.32 Å", "energy_meV_per_magnetic_atom": -32}, {"order": "parallel spins", "energy_meV_per_magnetic_atom": 0}, {"order": "the ground state's order (spins opposed in none of the Np2–Np2 pairs at 3.15 Å, all of the Np1–Np2 pairs at 3.82 Å, none of the Np1–Np1 pairs at 4.00 Å and none of the Np2–Np2 pairs at 5.32 Å)", "energy_meV_per_magnetic_atom": 14.1}]}, "structure": {"cell": {"a": 3.953, "b": 7.051, "c": 13.335}, "sites": [["Np", "2a", 0, 0, 0], ["Np", "4j", 0.5, 0, 0.382], ["Rh", "8l", 0, 0.3013, 0.3211], ["P", "4h", 0, 0.2225, 0.5], ["P", "4i", 0, 0, 0.2168]], "relaxed_in": "r²SCAN", "starting_structure": "a calculated one from the Open Quantum Materials Database"}, "ground_state": {"method": "r²SCAN", "program": "dft", "energy_above_hull_meV_per_atom": 37}, "notes_on_the_results": {"notes": ["By their coarse meshes of k-points, the list's energies can be several meV off.", "The runs in the list of orders had another structure, spin state or filling of the orbitals than the ground state, so their energies don't measure the coupling of its spins.", "Spins are parallel out to 3.15 Å, and opposed in all of the Np1–Np2 pairs at 3.86 Å and in none of the Np1–Np1 pairs at 3.95 Å.", "This is the lowest state found from 12 collinear starts. The list's distances and energies, per Np, are from rougher runs with fewer k-points, on the structure to which parallel spins first relaxed. With the two compared states relaxed and with the full k-points, this state lies 15.9 meV per Np below parallel spins. The order that is lowest in the list ends 7.8 meV per Np above this one. The list leaves out further states, from −11.5 up.", "Parallel spins gain 39 meV per Np by a distortion that changes the crystal's symmetry, to which an opposed order led, and the comparison allows for that. Much of that gain may come from another filling of the f orbitals, and not from the atoms' moves.", "A distortion to a lower symmetry strains the crystal by up to 1.0% and shifts atoms by up to 0.05 Å, which is averaged out in the structure that is given."]}}